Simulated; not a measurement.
{"formula": "P2TeO7", "space_group": "P-1", "property": "electric field gradients and quadrupole couplings", "method": {"name": "r²SCAN", "program": "dft", "known_error": "In our tests on 74 crystals, 83 quadrupole couplings of various elements lay typically 10% from the measured ones, and within 25% four times in five, though small ones can be far off."}, "notes": ["The gradients are for atoms at rest. Vzz is the tensor's principal value of largest size. A coupling is the size of eQVzz/h, for the isotope's tabulated quadrupole moment Q (Stone, IAEA, INDC(NDS)-0833, 2021). A site's number counts its element's sites in the structure's order.", "Spin–orbit coupling is left out, which can move the gradients at and beside Te. In our tests it moved some heavy elements' by next to nothing, and Bi's in Bi₂Se₃ by over half.", "The remaining notes are on the crystal's structure and ground state.", "The gap in r²SCAN is typically 20 to 30% too narrow, by our tests.", "With spin–orbit coupling a gap in r²SCAN is usually too narrow, so it needn't be nearer the real one than the gap without."], "caution": "Some of these results are doubtful; see the notes after them.", "structure": {"cell": {"a": 4.981, "b": 6.706, "c": 8.3, "alpha": 79.11, "beta": 90.04, "gamma": 94.66}, "sites": [["P", "2i", 0.2577, 0.1721, 0.1196], ["P", "2i", 0.1944, 0.4915, 0.2999], ["Te", "2i", 0.2673, 0.1612, 0.7282], ["O", "2i", 0.0906, 0.3243, 0.4332], ["O", "2i", 0.04, 0.8917, 0.8764], ["O", "2i", -0.0105, 0.6368, 0.2163], ["O", "2i", 0.2996, 0.3997, 0.147], ["O", "2i", 0.3922, 0.1876, 0.9486], ["O", "2i", 0.412, 1.038, 0.2496], ["O", "2i", 0.4466, 0.6158, 0.3477]], "relaxed_in": "r²SCAN", "starting_structure": "a guess, made by putting other elements into another crystal's structure, and relaxing or resizing it with learned potentials"}, "values": {"sites": {"P1": {"Vzz_1e21_V_per_m2": -3.11, "asymmetry": 0.81}, "P2": {"Vzz_1e21_V_per_m2": -5.7, "asymmetry": 0.75}, "Te": {"Vzz_1e21_V_per_m2": -32.8, "asymmetry": 0.08}, "O1": {"Vzz_1e21_V_per_m2": 8.27, "asymmetry": 0.19, "Vzz_axis": "towards a neighbouring P", "isotope": "17O", "quadrupole_coupling_size_MHz": 5.12, "highest_NQR_line_MHz": 1.52}, "O2": {"Vzz_1e21_V_per_m2": 9.87, "asymmetry": 0.39, "Vzz_axis": "at 16° to its shortest bond (to P)", "isotope": "17O", "quadrupole_coupling_size_MHz": 6.11, "highest_NQR_line_MHz": 1.78}, "O3": {"Vzz_1e21_V_per_m2": 12.4, "asymmetry": 0.24, "Vzz_axis": "at 18° to its shortest bond (to P)", "isotope": "17O", "quadrupole_coupling_size_MHz": 7.67, "highest_NQR_line_MHz": 2.27}, "O4": {"Vzz_1e21_V_per_m2": 13.4, "asymmetry": 0.43, "Vzz_axis": "at 25° to its shortest bond (to P)", "isotope": "17O", "quadrupole_coupling_size_MHz": 8.27, "highest_NQR_line_MHz": 2.4}, "O5": {"Vzz_1e21_V_per_m2": 14.2, "asymmetry": 0.46, "Vzz_axis": "along c", "isotope": "17O", "quadrupole_coupling_size_MHz": 8.77, "highest_NQR_line_MHz": 2.53}, "O6": {"Vzz_1e21_V_per_m2": 11.2, "asymmetry": 0.32, "Vzz_axis": "at 13° to its shortest bond (to P)", "isotope": "17O", "quadrupole_coupling_size_MHz": 6.93, "highest_NQR_line_MHz": 2.04}, "O7": {"Vzz_1e21_V_per_m2": 13.6, "asymmetry": 0.14, "Vzz_axis": "at 16° to its shortest bond (to P)", "isotope": "17O", "quadrupole_coupling_size_MHz": 8.4, "highest_NQR_line_MHz": 2.51}}}, "ground_state": {"method": "r²SCAN", "program": "dft", "energy_above_hull_meV_per_atom": 0, "magnetic_order": "none"}, "notes_on_the_results": {"notes": ["By Löwdin's projections, O4's p orbital along the axis of Vzz holds 1.47 electrons, and the two across it 1.80 each on average; O5's p orbital along the axis of Vzz holds 1.46 electrons, and the two across it 1.81 each on average; O7's p orbital along the axis of Vzz holds 1.48 electrons, and the two across it 1.81 each on average. These counts move charge from anions to cations, so they compare only between sites with like neighbours, and to about 0.03 electron. In our tests such counts followed large changes of a gradient, but not always those of about 10%.", "Where the asymmetry is near 1, Vzz's sign and axis say little.", "The remaining notes are on the crystal's structure and ground state.", "The crystal's relaxation moved far from the starting structure."]}, "run_times": {"this_property": ["r²SCAN single point with electric field gradients (20 atoms, 160 k-points): 11 s on 16 vCPUs (AMD EPYC).", "r²SCAN single point (20 atoms, 160 k-points): 16 s on 16 vCPUs (AMD EPYC).", "Together these used 7.2 vCPU-minutes."]}}